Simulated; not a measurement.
{"formula": "Tl2Hg3Te4", "space_group": "C2/c", "property": "an insulator's gap by GW with its levels iterated, and r²SCAN's screening held", "method": {"name": "evGW₀, starting from the crystal as relaxed in r²SCAN+rVV10", "program": "VASP 6.6.1; our DFT code", "as_run": ["evGW₀, by VASP on top of our DFT code's G₀W₀, on the structure that r²SCAN+rVV10 relaxed in our DFT code, without spin–orbit coupling or phonons. The levels in G are iterated, while the orbitals and the screening stay r²SCAN's."], "by_quantity": ["band gap, least direct gap: evGW₀"], "in_general": "The quasiparticle levels are put back into the Green's function until they reproduce themselves, while the orbitals and the screening stay r²SCAN's. That suits s and p semiconductors, and fails where r²SCAN's bands are poor. Spin–orbit coupling and phonons are left out. On nine simple solids it missed measured gaps, with phonons' effect removed, by 0.1 eV on average and 0.4 at worst. Our DFT code calculates the first step and VASP the further cycles. Our own scripts extrapolate the first step in plane waves and k-points, add the cycles' change, and interpolate onto denser bands."}, "notes": ["evGW₀, by VASP on top of our DFT code's G₀W₀, on the structure that r²SCAN+rVV10 relaxed in our DFT code, without spin–orbit coupling or phonons. The levels in G are iterated, while the orbitals and the screening stay r²SCAN's."], "values": {"band_gap_by_evGW₀_in_eV": 1.49, "least_direct_gap_by_evGW₀_in_eV": 1.49}, "structure": {"cell": {"a": 12.718, "b": 7.432, "c": 13.809, "beta": 117.38}, "sites": [["Tl", "8f", 0.1561, 0.0887, 0.0424], ["Hg", "4e", 0, 0.1399, 0.25], ["Hg", "8f", 0.0571, 0.3749, 0.6521], ["Te", "8f", 0.1064, 0.3658, 0.4368], ["Te", "8f", 0.1872, 0.0964, 0.7698]], "relaxed_in": "r²SCAN+rVV10", "starting_structure": "a measured one from the Crystallography Open Database"}, "notes_on_the_results": {"notes": ["Band gap by evGW₀: 1.49 eV, direct, at Γ.", "Between the two edge states r²SCAN gives a gap of 0.98 eV, one step of GW from it gives 1.42 and evGW₀ gives 1.49.", "One step keeps only the share Z of the correction, 0.75 at the top and 0.78 at the bottom, and iterating the levels restores part of the rest.", "Convergence: the first step is our DFT code's, extrapolated in its k-mesh and basis, with a remainder that is fitted to higher cutoffs in small cells. What the cycles add to it is VASP's, on 3 k-points with the screening cut off at 100 eV. The numerical error is about ±0.09 eV, its largest part from the first step's extrapolations.", "Spin–orbit coupling narrows r²SCAN's gap by 0.14 eV, which isn't included."], "on_the_method": {"caveats": ["The numerical error is about ±0.09 eV, its largest part from the first step's extrapolations."], "uncertainty_of_the_calculation": {"band gap": "0.09 eV"}}}, "run_times": {"this_calculation": ["Our DFT code, G₀W₀@r²SCAN quasiparticle energies with their ground state, 3 runs (18 atoms): from 17 s (4 k-points, 1,466 bands, 100 eV screening cutoff) to 34 s (9 k-points, 1,466 bands, 100 eV screening cutoff) on 16 vCPUs, summing to 83 s.", "Our DFT code, G₀W₀@r²SCAN quasiparticle energies with their ground state, 2 runs (18 atoms, 1 k-point): 24 s (1,466 bands, 100 eV screening cutoff) and 37 s (1,582 bands, 105 eV screening cutoff) on 4 vCPUs.", "Our DFT code, G₀W₀@r²SCAN quasiparticle energies with their ground state (18 atoms, 1 k-point, 5,682 bands, 260 eV screening cutoff): 94 s on 60 vCPUs (AMD EPYC).", "Our DFT code, r²SCAN+rVV10 single point with band energies (18 atoms, 50 k-points, bands at 3 k-points): 22 s on 4 vCPUs (AMD EPYC).", "Our DFT code, r²SCAN single point, 2 runs (18 atoms): 10 s (15 k-points) and 25 s (60 k-points) on 4 vCPUs.", "Our DFT code, r²SCAN single point with band energies, 2 runs (18 atoms, 50 k-points): 33 s (bands at 22 k-points) and 1.9 min (bands at 90 k-points) on 4 vCPUs.", "Our DFT code, r²SCAN+SOC single point with band energies (18 atoms, 30 k-points, with a search for the band edges over many further k-points): 65 s on 16 vCPUs (AMD EPYC)."]}}